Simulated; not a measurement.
{"formula": "ScPt2ZnGa2", "space_group": "P-3m1", "property": "Bader charges", "method": {"name": "r²SCAN, with Bader's analysis of the density", "program": "our DFT code", "known_error": "In our tests on over 100 crystals, our DFT code's and VASP's mean charges of an element differed by 0.01 e in the median, and by about 0.3 e at most, in perchlorates, where our DFT code's match a calculation with all the electrons."}, "notes": ["A Bader charge is not an oxidation state: in a salt it's usually smaller, and in an alloy it also counts how the atoms share the space.", "Our own script averages the atoms' charges, and gives any maximum of the density on a bond between two like atoms of a non-metal or metalloid to those atoms.", "Electrons between the atoms, as in an electride, count as an atom's unless the density has a maximum there.", "The values leave out spin–orbit coupling."], "structure": {"cell": {"a": 4.332, "c": 5.937}, "sites": [["Sc", "1a", 0, 0, 0], ["Pt", "2d", "1/3", "2/3", 0.2668], ["Zn", "1b", 0, 0, 0.5], ["Ga", "2d", "1/3", "2/3", 0.7284]], "relaxed_in": "r²SCAN", "starting_structure": "a calculated one from the Alexandria database"}, "values": {"mean_charges_e": {"Sc": 1.66, "Pt": -1.46, "Zn": 0.43, "Ga": 0.42}, "mean_basin_volumes_Å3": {"Sc": 10.6, "Pt": 23.4, "Zn": 12.3, "Ga": 13.4}}, "ground_state": {"method": "r²SCAN", "program": "our DFT code", "energy_above_hull_meV_per_atom": 75, "magnetic_order": "none"}, "run_times": {"this_property": ["Our DFT code, r²SCAN single point with Bader charges (6 atoms, 972 k-points): 18 s on 4 vCPUs (AMD EPYC)."]}}